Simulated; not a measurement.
{"formula": "Sc3Zn2Ga", "space_group": "P-3m1", "property": "relaxed structure and formation energy", "method": {"name": "r²SCAN", "program": "dft", "known_error": "On alloys and other crystals with few anions or none in our tests, it missed measured formation enthalpies by 0.05 eV per atom and volumes by 1.5% on average. Its competing phases and elements may have used any of our builds. Put on one zero, their energies agreed within 0.13 meV per atom in nine of ten, but about one magnetic run in fifty ended in another state."}, "notes": ["A learned potential took the relaxation's first steps, and DFT finished it. No distortion of lower symmetry was looked for, except any that an order of spins or orbitals brings, so the crystal may be unstable against one.", "The hull is built from a list of measured and predicted phases of these elements, in the same method. Most of those were relaxed by a learned potential and then loosely by DFT, which in a few left the potential's cell as it was.", "In our tests the cohesive energies of 22 transition metals missed by 0.4 eV per atom on average, and a compound carries its elements' errors in proportion.", "The states at the Fermi level are averaged over about 0.1 eV.", "A label such as Sc1 counts that element's sites, in the structure's order.", "The formation energy is relative to hcp Sc (ferromagnetic in r²SCAN, unlike the real metal; the moments lower that metal by about 40 meV per Sc atom), hcp Zn and α-Ga.", "Our list of phases has no other structure of this formula, so none was compared."], "structure": {"cell": {"a": 4.709, "c": 5.783}, "sites": [["Sc", "1a", 0, 0, 0], ["Sc", "2d", "1/3", "2/3", 0.3355], ["Zn", "2d", "1/3", "2/3", 0.8474], ["Ga", "1b", 0, 0, 0.5]], "relaxed_in": "r²SCAN", "before_relaxation": {"source": "a calculated one from the Alexandria database", "space_group": "P-3m1", "cell": {"a": 4.735, "c": 5.816}, "sites": [["Sc", "1a", 0, 0, 0], ["Sc", "2d", "1/3", "2/3", 0.3348], ["Zn", "2d", "1/3", "2/3", 0.8447], ["Ga", "1b", 0, 0, 0.5]]}}, "values": {"formation_energy_eV_per_atom": -0.509, "energy_above_hull_meV_per_atom": 0, "cohesive_energy_eV_per_atom": 3.49, "band_gap_eV": 0.0, "states_at_fermi_level_per_eV_per_atom": 0.74, "unenhanced_sommerfeld_coefficient_mJ_per_K2_per_mol_of_atoms": 1.73, "density_g_per_cm3": 5.01, "volume_Å3_per_atom": 18.51, "magnetic_order": "none", "dimensions_of_bonding": 3, "is_polar": false, "nearest_neighbours_Å": {"Sc–Zn": 2.82, "Sc–Ga": 2.88}, "neighbours": {"Sc1": "6 Zn at 2.86 Å, 2 Ga at 2.89 Å and 6 Sc at 3.34 Å", "Sc2": "5 Zn (1 at 2.82, 3 at 2.92 and 1 at 2.96 Å), 3 Ga at 2.88 Å and 6 Sc (3 at 3.32 and 3 at 3.34 Å)", "Zn": "8 Sc at 2.82 to 2.96 Å and 3 Zn at 3.24 Å", "Ga": "8 Sc (6 at 2.88 and 2 at 2.89 Å) [cube]"}, "shortest_distances_of_other_pairs_Å": {"Zn–Ga": 3.38}, "lowest_mixture_of_other_formulas": [{"formula": "Sc4Zn3Ga", "space_group": "R-3m", "share_of_atoms": 0.833, "formation_energy_eV_per_atom": -0.484, "structure_is_from": "Alexandria"}, {"formula": "Sc3Ga2", "space_group": "I4/mcm", "share_of_atoms": 0.104, "formation_energy_eV_per_atom": -0.643, "structure_is_from": "the Materials Project"}, {"formula": "ScZnGa", "space_group": "P6_3mc", "share_of_atoms": 0.062, "formation_energy_eV_per_atom": -0.617, "structure_is_from": "our own calculations"}], "energy_above_that_mixture_meV_per_atom": 0}, "notes_on_the_results": {"notes": ["The relaxed crystal is itself among the listed phases, one from Alexandria.", "No lower state came from starting with parallel or opposed spins."]}, "run_times": {"relaxation_and_ground_state": ["The learned potential PET-MAD, first guess at the structure, which DFT may not use (6 atoms): 14 s on 4 vCPUs (AMD EPYC).", "r²SCAN single point, 12 runs: from 7 s (6 atoms, 100 k-points, spin-polarised) to 19 s (6 atoms, 525 k-points, spin-polarised, light settings) on 4 vCPUs (AMD EPYC), summing to 2.3 min.", "r²SCAN single point (12 atoms, 288 k-points, spin-polarised, light settings): 11 s on 16 vCPUs (AMD EPYC).", "r²SCAN relaxation (6 atoms, 448 k-points, 5 steps): 15 s on 4 vCPUs (AMD EPYC).", "r²SCAN single point with band energies (6 atoms, 525 k-points, bands at 231 k-points): 12 s on 4 vCPUs (AMD EPYC).", "Together these used 15 vCPU-minutes."]}}